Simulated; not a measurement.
{"formula": "BaRu4As12", "space_group": "Im-3", "property": "optical response and colour of a metal", "method": {"name": "r²SCAN", "program": "dft", "known_error": "In our tests on 21 metals, its reflectance near 633 nm missed the measured one by 4 percentage points in the median, but by 19 to 28 in copper, TiN and AuAl₂, and in an earlier test by 38 in VN."}, "notes": ["The spectrum is that of independent particles, without local fields or spin–orbit coupling. The free electrons' damping isn't calculated, but taken as 0.1 eV. The transitions between bands are smeared by 0.1 eV, and their lifetimes, which would smooth peaks and dips, are left out.", "A reflectance is a flat surface's at normal incidence, and the colour is that of its mirror reflection in daylight. They and ε are means over polarisations. The film is free-standing and has that mean ε, and the sunlight is AM1.5G. The sphere is far smaller than the wavelength, and a value for a range is a mean over photon energy.", "The lowest plasmon is taken as the first energy at which ε₁ rises through zero with an ε₂ under 2, or under 5 if that zero is sharp. The strongest peak of energy loss can lie far higher. Over 8 eV ε₁ often grazes zero, so the plasmon can be many eV wide, and another zero could have counted. Its energy hasn't been tested against measurement."], "structure": {"cell": {"a": 8.585}, "sites": [["Ba", "2a", 0, 0, 0], ["Ru", "8c", 0.25, 0.25, 0.25], ["As", "24g", 0, 0.1512, 0.3535]], "relaxed_in": "r²SCAN", "starting_structure": "a calculated one from the Materials Project"}, "values": {"unscreened_plasma_energy_of_free_electrons_eV": 1.59, "lowest_plasmon_eV": 18.71, "interband_onset_eV": null, "reflectance_percent": {"450 nm": 50, "550 nm": 47, "633 nm": 42, "650 nm": 40}, "permittivity_at_633_nm": {"ε1": 21, "ε2": 4.6}, "interband_ε2": {"0.5 eV": 40, "0.75 eV": 22, "1 eV": 10, "1.25 eV": 9.3, "1.5 eV": 6.9, "2 eV": 5.4, "3 eV": 23, "5 eV": 13}, "colour_CIELAB": {"L*": 74, "a*": -3, "b*": -3, "C*": 4}, "sunlight_absorbed_by_an_opaque_piece_percent": 57, "daylight_through_a_10_nm_film_percent": 26, "absorption_of_a_small_sphere_in_water_um2_per_um3": {"400 to 700 nm": 4.5, "700 to 1350 nm": 4.0}, "mean_interband_ε2_from_800_to_2500_nm": 15}, "ground_state": {"method": "r²SCAN", "program": "dft", "energy_above_hull_meV_per_atom": 15, "magnetic_order": "none"}, "notes_on_the_results": {"notes": ["The mean ε₁ first rises through zero at 0.17 eV, but with an ε₂ of 84 that is too damped to count as a plasmon. The lowest zero that is sharp, or has little loss, is the plasmon at 18.71 eV.", "Up to 8 eV, the mean ε₂ of the transitions between bands has a local peak of 27 at 3.8 eV. It is already over 1 at 0.3 eV, the lowest energy that is looked at, so no onset is given. A clear window, in which it stays under 1 just above the plasmon, is looked for only where the plasmon lies under 5 eV.", "Between 0.5 and 5 eV, a small sphere of it in water absorbs with its most prominent peak at 0.89 eV, where its cross-section for each volume is 5.7 μm² per μm³ and ε is 3.5 + 13i. By 5 eV that cross-section has risen further, to 41. The sphere's plasmon needs ε₁ near −3.5 and a small ε₂."]}, "run_times": {"this_property": ["r²SCAN single point with independent-particle optics (17 atoms, 6×6×6 k-mesh, 245 bands, k·p interpolation between the k-points): 68 s on 4 vCPUs (AMD EPYC)."]}}